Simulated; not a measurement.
{"formula": "V3As", "space_group": "Pm-3n", "property": "electric field gradients and quadrupole couplings", "method": {"name": "r²SCAN", "program": "dft", "known_error": "In our tests on 74 crystals, 83 quadrupole couplings of various elements lay typically 10% from the measured ones, and within 25% four times in five, though small ones can be far off."}, "notes": ["The gradients are for atoms at rest. Vzz is the tensor's principal value of largest size. A coupling is the size of eQVzz/h, for the isotope's tabulated quadrupole moment Q (Stone, IAEA, INDC(NDS)-0833, 2021)."], "values": {"sites": {"V": {"Vzz_1e21_V_per_m2": -0.83, "asymmetry": 0.0, "Vzz_axis": "along ⟨100⟩ (towards a neighbouring V)", "isotope": "51V", "quadrupole_coupling_size_MHz": 1.05, "highest_NQR_line_MHz": 0.225}, "As": {"Vzz_1e21_V_per_m2": 0.0}}}, "structure": {"cell": {"a": 4.704}, "sites": [["V", "6c", 0.25, 0, 0.5], ["As", "2a", 0, 0, 0]], "relaxed_in": "r²SCAN", "starting_structure": "a calculated one from the Materials Project"}, "ground_state": {"method": "r²SCAN", "program": "dft", "energy_above_hull_meV_per_atom": 0, "magnetic_order": "none"}, "notes_on_the_results": {"notes": ["By Löwdin's projections, V's d orbitals hold 4.13 electrons, and dxy + dx²−y² − (dxz + dyz)/2 − dz² is −0.10, with z along the axis of Vzz. These counts move charge from anions to cations, so they compare only between sites with like neighbours, and to about 0.03 electron. A positive imbalance makes Vzz more positive, but uneven p orbitals, which aren't counted, often outweigh it."]}, "run_times": {"this_property": ["r²SCAN single point with electric field gradients, 2 runs (8 atoms): 7 s (2,048 k-points) and 10 s (4,000 k-points) on 4 vCPUs (AMD EPYC).", "r²SCAN single point (8 atoms, 864 k-points): 4 s on 4 vCPUs (AMD EPYC).", "Together these used 84 vCPU-seconds."]}}